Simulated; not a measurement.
{"formula": "CrNi4Zn3", "space_group": "P4/mmm", "property": "magnetocrystalline anisotropy and orbital moments", "method": {"name": "r²SCAN with spin–orbit coupling, in the projected form, by second variation, summed by tetrahedra", "program": "dft", "known_error": "On 20 ferromagnetic metals in our tests, given their measured structures and orders, it had the measured easy direction for 16 and the anisotropy constant within a factor of two for 10, but another order can reverse its sign. r²SCAN has no unique form for spins that can tilt. On 60 random magnets with small cells, in the DFT code but with smearing, older PAW data and coarser k-meshes, the spin–orbit part in its multicollinear form, which we trust less, differed from the projected form's by a median of 21%, and had the other sign for 6. In the projected form, second variation came within 10% of self-consistent runs for 56 of the 58 of those that had both."}, "notes": ["In the calculated order, spins are opposed in all of the Cr–Cr pairs at 2.62 Å and in none at 3.71 Å. The real crystal's pattern can be another.", "The anisotropy is for 0 K, and includes the dipolar energy.", "The remaining notes are on the crystal's structure and ground state.", "r²SCAN puts the magnetic metals Cr, Fe and Co too low in energy beside many of their compounds, so one that has been made can seem unstable, most of all where that element is among its competing phases.", "r²SCAN can give a metal moments that are too large, or that the real one lacks, and can choose the wrong order."], "values": {"anisotropy_constant_MJ_per_m3": 0.2, "anisotropy_energy_meV_per_magnetic_atom": 0.11, "easy_axis": "c", "direction_is_clear_of_the_k_point_error": true}, "structure": {"cell": {"a": 2.623, "c": 13.508}, "sites": [["Cr", "1a", 0, 0, 0], ["Ni", "2h", 0.5, 0.5, 0.129], ["Ni", "2h", 0.5, 0.5, 0.3762], ["Zn", "1b", 0, 0, 0.5], ["Zn", "2g", 0, 0, 0.2534]], "relaxed_in": "r²SCAN", "starting_structure": "a calculated one from the Alexandria database"}, "ground_state": {"method": "r²SCAN", "program": "dft", "energy_above_hull_meV_per_atom": 13, "magnetic_order": "antiferromagnetic"}, "notes_on_the_results": {"notes": ["Spin–orbit coupling is added to the collinear state by second variation. In r²SCAN the spin moments within atomic spheres are Cr ±2.68 μB.", "The easy axis is c. Spins at right angles to it, along a, cost 0.115 meV per magnetic atom more, so K = 0.198 MJ/m³, to within about 0.011 from the k-points and how they are summed.", "In meV per magnetic atom, the energy along a less that along c is made of +0.056 from spin–orbit coupling in second variation with smearing, +0.008 from removing the smearing and +0.051 from the dipolar fields between the atoms (without a sample's shape). Half the change in each element's spin–orbit energy is Cr −0.062, Ni +0.108, Zn +0.006. That splits what two elements cause together equally between them, and would add up to the first part if second order were exact.", "Orbital moments projected on orthogonalised (Löwdin) atomic orbitals are all under 0.002 μB.", "The dipolar part is summed over the spin density of the run without spin–orbit coupling. It leaves out each atom's field on itself, taking an atom to be all the points that lie nearest to it. With touching spheres as the atoms, it would be +0.052 meV per magnetic atom, in place of +0.051.", "In its projected form, r²SCAN sees the spin density only along the direction that is being tested, so a tilt of the spins away from that direction has no exchange field.", "The finest k-mesh has 1,600 points. The directions' energies are summed on it by tetrahedra, which have no smearing but converge more slowly with the k-mesh. The density, the spin and orbital moments and the elements' shares have a Gaussian smearing of 0.1 eV. The PAW data and the cutoff, of 528 eV, are the defaults of the DFT code."]}, "run_times": {"this_property": ["r²SCAN single point (16 atoms, 200 k-points, spin-polarised): 27 s on 8 vCPUs (Intel Xeon).", "NumPy and SciPy, dipolar sum over the spin density: 6 s on 8 vCPUs (Intel Xeon).", "r²SCAN single point with force-theorem magnetic anisotropy, continued from the converged state (16 atoms, 200 k-points, 1,600-point k-mesh for the non-self-consistent bands, spin-polarised): 3.0 min on 8 vCPUs (Intel Xeon).", "Together these used 29 vCPU-minutes."]}}